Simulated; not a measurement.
{"formula": "Sn3S4", "space_group": "C2/m", "property": "Seebeck coefficient against doping and temperature", "of": {"carriers": "electrons"}, "method": {"name": "Boltzmann equation at a constant relaxation time, on r²SCAN's bands with spin–orbit coupling and without rVV10", "program": "The DFT code and BoltzTraP2 26.3.1", "known_error": "In our tests on 18 doped crystals with gaps under 1 eV in r²SCAN, it missed 76 measured coefficients by 24 μV/K in the median, and nine in ten by under 100."}, "notes": ["The undoped values hang on the gap, and the coefficient above all on the assumption that electrons and holes have the same relaxation time. At 300 K they hold only for a perfect crystal, since a real one's defects can outnumber so few carriers.", "Each mass is that of one parabolic band with as many electrons and the same conductivity or Seebeck coefficient. Those are of the electrons alone, and count the undoped crystal's own among them.", "The values without an axis are for grains of all orientations side by side. In so low a symmetry the axes are the conductivity's principal ones, which are found anew at each doping and temperature.", "While one sign of carrier conducts, the coefficient depends on how the relaxation time changes with energy, and not on its length. The second set of values has scattering in proportion to the density of states, which in doped crystals missed measurements by more, nearly always falling short, and sometimes had the wrong sign.", "Doping only moves the Fermi level in the static crystal's bands, which is crude at 10²¹ per cm³. Phonon drag and polarons are left out, and whether the crystal can be so doped or so heated isn't calculated."], "caution": "Some of these results are doubtful; see the notes after them.", "structure": {"cell": {"a": 15.052, "b": 3.766, "c": 6.293, "beta": 108.37}, "sites": [["Sn", "2a", 0, 0, 0], ["Sn", "4i", 0.2588, 0, 0.2745], ["S", "4i", 0.1462, 0, 0.8425], ["S", "4i", 0.4189, 0, 0.7339]], "relaxed_in": "r²SCAN+rVV10", "starting_structure": "a calculated one from the Alexandria database"}, "values": {"net_doping_per_cm3": [1e+18, 1e+19, 1e+20, 1e+21], "seebeck_coefficient_microvolt_per_K": {"300 K": [-351, -163, -61, -53], "600 K": [-415, -266, -140, -93], "900 K": [-187, -326, -216, -123]}, "seebeck_coefficient_with_scattering_by_density_of_states_microvolt_per_K": {"300 K": [-315, -128, 12, 22], "600 K": [-370, -196, -25, 30], "900 K": [-238, -237, -78, 18]}, "seebeck_coefficient_by_axis_microvolt_per_K": {"best conducting": {"300 K": [-347, -159, -45, -36], "600 K": [-400, -247, -106, -67], "900 K": [-185, -292, -172, -92]}, "second": {"300 K": [-354, -166, -71, -63], "600 K": [-424, -281, -164, -107], "900 K": [-139, -341, -246, -146]}, "third": {"300 K": [-392, -201, -118, -64], "600 K": [-501, -361, -227, -112], "900 K": [-278, -430, -298, -138]}}, "conductivity_over_relaxation_time_1e18_per_ohm_m_s": {"300 K": [0.14, 1.3, 9.8, 50], "600 K": [0.13, 1.1, 8.5, 46], "900 K": [0.42, 0.93, 6.9, 42]}, "conductivity_over_relaxation_time_by_axis_1e18_per_ohm_m_s": {"best conducting": {"300 K": [0.3, 2.9, 19, 58], "600 K": [0.26, 2.3, 15, 52], "900 K": [0.76, 1.7, 11, 47]}, "second": {"300 K": [0.082, 0.8, 6.5, 47], "600 K": [0.08, 0.71, 6.1, 43], "900 K": [0.32, 0.67, 5.3, 40]}, "third": {"300 K": [0.023, 0.25, 3.8, 46], "600 K": [0.035, 0.33, 4.2, 43], "900 K": [0.19, 0.43, 4.1, 40]}}, "undoped_seebeck_coefficient_microvolt_per_K": {"300 K": -237, "600 K": -161, "900 K": -134}, "undoped_seebeck_coefficient_with_scattering_by_density_of_states_microvolt_per_K": {"300 K": -462, "600 K": -304, "900 K": -220}, "undoped_seebeck_coefficient_by_axis_microvolt_per_K": {"best conducting": {"300 K": -233, "600 K": -169, "900 K": -140}, "second": {"300 K": -314, "600 K": -130, "900 K": -74}, "third": {"300 K": -68, "600 K": -177, "900 K": -217}}, "undoped_conductivity_over_relaxation_time_1e18_per_ohm_m_s": {"300 K": 0.00018, "600 K": 0.046, "900 K": 0.39}, "undoped_conductivity_over_relaxation_time_by_axis_1e18_per_ohm_m_s": {"best conducting": {"300 K": 0.00041, "600 K": 0.094, "900 K": 0.71}, "second": {"300 K": 0.0001, "600 K": 0.03, "900 K": 0.31}, "third": {"300 K": 3.6e-05, "600 K": 0.013, "900 K": 0.17}}, "undoped_carriers_of_each_sign_per_cm3": {"300 K": 840000000000000.0, "600 K": 2.6e+17, "900 K": 3.1e+18}, "fermi_level_above_the_conduction_band_bottom_eV": {"300 K": [-0.04, 0.03, 0.2, 0.39], "600 K": [-0.14, -0.02, 0.15, 0.37], "900 K": [-0.19, -0.11, 0.09, 0.34]}, "conductivity_mass_in_electron_masses": {"300 K": [0.21, 0.21, 0.29, 0.56], "600 K": [0.25, 0.25, 0.33, 0.61], "900 K": [0.34, 0.34, 0.41, 0.67]}, "seebeck_mass_in_electron_masses": {"300 K": [0.33, 0.32, 0.44, 1.8], "600 K": [0.38, 0.39, 0.59, 1.7], "900 K": [0.59, 0.6, 0.8, 1.6]}, "highest_power_factor_over_relaxation_time_1e10_W_per_m_K2_s": {"300 K": 14, "600 K": 40, "900 K": 64}, "doping_at_that_power_factor_per_cm3": {"300 K": 1e+21, "600 K": 1e+21, "900 K": 1e+21}, "seebeck_coefficient_at_that_power_factor_microvolt_per_K": {"300 K": -53, "600 K": -93, "900 K": -123}, "with_a_coefficient_of_at_least_100_microvolt_per_K": {"highest_power_factor_over_relaxation_time_1e10_W_per_m_K2_s": {"300 K": 3.5, "600 K": 39}, "doping_at_that_power_factor_per_cm3": {"300 K": 1e+19, "600 K": 8e+20}, "seebeck_coefficient_at_that_power_factor_microvolt_per_K": {"300 K": -152, "600 K": -100}}, "gap_of_these_bands_eV": 0.47}, "ground_state": {"method": "r²SCAN+rVV10", "program": "dft", "energy_above_hull_meV_per_atom": 90, "magnetic_order": "none"}, "notes_on_the_results": {"notes": ["The undoped crystal's own electrons and holes change the coefficient by 10 μV/K or more up to 10¹⁸ per cm³ at 600 K and up to 10¹⁹ at 900 K, and the second set's often at heavier doping and lower temperature too. Those values hang on the gap, and on giving electrons and holes the same relaxation time. r²SCAN usually makes a gap too narrow. HSE06 gives these bands a gap of 0.73 eV.", "The bands have a gap of 0.47 eV, against a gap of 0.47 eV without spin–orbit coupling.", "Within 0.3 eV of their bottom, the conduction bands have minima at the zone-boundary point k = (1, 0, −0.5) (one valley) and at a point near k = (0, 0.4, 0) (2 valleys, 0.23 eV higher). Here k is in the reciprocal axes of the conventional cell. Valleys with a barrier of under 15 meV between them count as one. Where two bands cross, the interpolation can make the crossing look like a valley.", "The sums count the calculated bands' states within 1.2 eV of the band edges, with BoltzTraP2's limit on the Fermi function's argument (fd._FD_XMAX) set to 60. For the second set, our script finds the mean squared velocity at each energy in bins of 0.005 meV, on up to eight randomly shifted k-meshes.", "BoltzTraP2 interpolated the bands from 589 k-points that symmetry leaves distinct, and misses further points near the edges by about 1 meV. As a check, the sums were repeated with those further points in the interpolation, with other random shifts. That changes the given tables of Seebeck coefficients and conductivities by 1% or less, with a coefficient's size taken as at least 86 μV/K and at most 500.", "The highest power factor is sought among the dopings of 10¹⁷ to 10²¹ per cm³ that give the coefficient the carriers' own sign, and leave the Fermi level within 0.5 eV of the gap. At 300, 600 and 900 K it is still rising at one of those limits. At 300 and 600 K its coefficient is under 100 μV/K in size, so the carriers' own conduction of heat would leave a poor thermoelectric.", "The remaining notes are on the crystal's structure and ground state.", "In r²SCAN+rVV10, a gap as narrow as this crystal's is often half the real one, or less."]}, "run_times": {"this_property": ["r²SCAN single point, 2 runs (7 atoms): 5 s (60 k-points) and 8 s (225 k-points) on 4 vCPUs (AMD EPYC).", "r²SCAN single point with band energies (7 atoms, 135 k-points, bands at 226 k-points): 9 s on 16 vCPUs (AMD EPYC).", "r²SCAN single point with band energies (7 atoms, 135 k-points, bands at 22 k-points): 7 s on 4 vCPUs (AMD EPYC).", "r²SCAN+SOC single point with band energies, 4 runs (7 atoms, 135 k-points): from 11 s (bands at 163 k-points) to 31 s (bands at 302 k-points) on 16 vCPUs (AMD EPYC), summing to 68 s.", "BoltzTraP2, band interpolation and Boltzmann transport, 2 runs (7 atoms, 5 bands): 55 s (589 irreducible k-points) and 84 s (625 irreducible k-points) on 4 vCPUs (AMD EPYC).", "BoltzTraP2, band interpolation and search for valleys (7 atoms, 5 bands, 589 irreducible k-points): 19 s on 4 vCPUs (Intel Xeon).", "Together these used 32 vCPU-minutes."]}}